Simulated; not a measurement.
{"formula": "FeS2", "space_group": "Pnnm", "property": "point defect", "of": {"defect": "Br on S's site"}, "method": {"name": "HSE06 supercell at one k-point, with the atoms held where r²SCAN left them after a search in PBEsol, and corrected for its size", "program": "VASP 6.6.1, with our DFT code for the band gap and the permittivities, our DFT code for the step to the valence-band top, and pydefect 0.10.1 for the correction", "known_error": "Twenty donors' levels were 0.13 eV from measured ones on average, but the eight deeper than 0.1 eV were 0.3 off and the worst 1.2. Any check of this hybrid's levels against measurement, here or in the notes, used r²SCAN's step from the supercell's highest filled level to the valence-band top. None was repeated with the hybrid's own step, which is used here. That step is calculated in our DFT code, and is taken to be the same in VASP."}, "notes": ["Charges from +1 to −3 were calculated, in a supercell of 60 atoms whose images lie 9.7 Å apart. There, at one mean-value k-point, away from Γ, VASP relaxed 18 defect structures with PBEsol, and then, with r²SCAN, the best at each charge that the defect held. A relaxation stops, often at its first step in the second functional, once it is predicted to gain under 4 meV more in the first or 8 meV in the second, and that gain is counted. One that runs out of steps may have up to 50 meV left. The size correction (after Kumagai and Oba) uses a static permittivity of 16 to 20 by axis.", "Only the nearest neighbours are listed, so longer bonds may be left out.", "HSE06 may make the gap of a non-magnetic compound of Fe far too wide, as it does pyrite's by over 1 eV, so levels may lie nearer one edge or both than is given.", "The remaining notes are on the crystal's structure and ground state.", "The gap in r²SCAN is typically 20 to 30% too narrow, by our tests."], "caution": "Some of these results are doubtful; see the notes after them.", "structure": {"cell": {"a": 4.431, "b": 5.401, "c": 3.379}, "sites": [["Fe", "2a", 0, 0, 0], ["S", "4g", 0.201, 0.3778, 0]], "relaxed_in": "r²SCAN", "starting_structure": "a measured one from the Crystallography Open Database"}, "values": {"host_band_gap_eV": 2.24, "stable_charges": [1, 0, -1], "transition_levels": [{"charges": "+1/0", "above_valence_band_eV": 1.24, "below_conduction_band_eV": 1.0}, {"charges": "0/-1", "above_valence_band_eV": 2.04, "below_conduction_band_eV": 0.2}]}, "ground_state": {"method": "r²SCAN", "program": "our DFT code", "energy_above_hull_meV_per_atom": 0, "magnetic_order": "none"}, "notes_on_the_results": {"notes": ["VASP then ran HSE06 on four of the defect's structures and on the perfect cell, with the atoms held. Those are the states that were stable in r²SCAN or might become so, and the hybrid hasn't tested any other charge. The valence-band top is the perfect cell's highest level, moved by HSE06's own step from its k-point to the true top, and the gap of 2.2 eV is HSE06's by our DFT code. The step from the perfect cell's highest filled level to the valence-band top is 0.39 eV, by two HSE06 runs in our DFT code on r²SCAN's structures: the perfect supercell at its one k-point, and the crystal's own cell on a k-mesh. Having only one k-point shifts that level, usually downwards through the exact exchange, and counting the step from it cancels that error.", "As the Fermi level rises through the gap, the defect's charge goes from +1 to 0, then −1. (+1/0) lies 1.24 eV above the valence-band top and 1.00 eV below the conduction-band bottom. (0/−1) lies 2.04 eV above the valence-band top and 0.20 eV below the conduction-band bottom.", "Counting from the valence-band top, the study from r²SCAN's energies, in the same gap, has (+1/0) at 1.32 eV; (0/−1) at 1.82 eV.", "At a charge of +1, it has 3 Fe at 2.28 to 2.33 Å and 1 S at 2.45 Å, where S had 1 S at 2.22 Å and 3 Fe at 2.24 Å. At a charge of 0, with one unpaired electron and 39% of the atoms' spin on one S, it has 3 Fe at 2.29 to 2.32 Å and 1 S at 2.65 Å, where S had 1 S at 2.22 Å and 3 Fe at 2.24 Å. At a charge of −1, it has 3 Fe at 2.29 to 2.32 Å and 1 S at 2.73 Å, where S had 1 S at 2.22 Å and 3 Fe at 2.24 Å.", "In HSE06 some of the charge is in a band at a charge of −2, so that state is left out.", "At a charge of −1, HSE06 leaves a force of 0.9 eV/Å, net of any in the perfect cell, on an atom, so that state might gain up to some tenths of an eV by relaxing.", "At a charge of −1 the extra electrons spread widely from each of the search's usual starting structures that settled in PBEsol, whose conduction band lies too low. So four distorted starting structures were relaxed again at a k-point where that band lies 0.14 eV higher. The lowest structure that kept those electrons localised was relaxed in r²SCAN at the usual k-point, and kept them there too."]}, "run_times": {"this_property": ["Our DFT code, r²SCAN single point (6 atoms, 120 k-points): 3 s on 4 vCPUs (Intel Xeon 6975P-C).", "Our DFT code, HSE06 single point with band energies (6 atoms, 250 k-points, bands at 10 k-points): 1.9 min on 16 vCPUs (Intel Xeon).", "Our DFT code, r²SCAN single point with band energies (6 atoms, 324 k-points, bands at 4 k-points): 12 s on 4 vCPUs (AMD EPYC 7R43).", "Our DFT code, r²SCAN DFPT Γ-point phonons, permittivity and Born charges with their ground state (6 atoms, 200 k-points, further k-points of its own for the field's response): 47 s on 4 vCPUs (Intel Xeon Platinum 8275CL).", "pydefect, finite-size charge corrections, 25 runs: 2 to 4 s each on 4 vCPUs, summing to 61 s.", "Our DFT code, HSE06 single point of the perfect supercell for the step to the valence-band top (60 atoms, 1 k-point): 30 s on 16 vCPUs (Intel Xeon).", "Our DFT code, HSE06 single point with band edges for the step to the valence-band top (6 atoms, 240 k-points): 13 s on 16 vCPUs (Intel Xeon).", "Its runs, timed or not, include those on the perfect crystal, and the semilocal search for the defect's structures."]}}